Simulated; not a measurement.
{"formula": "FeTa2Se5", "space_group": "Cmcm", "property": "relaxed structure and formation energy", "method": {"name": "r²SCAN+rVV10", "program": "dft", "known_error": "On layered crystals in our tests, it missed measured formation enthalpies by 0.08 eV per atom and volumes by 1.9% on average. Its competing phases and elements may have used any of our builds. Put on one zero, their energies agreed within 0.13 meV per atom in nine of ten, but about one magnetic run in fifty ended in another state."}, "notes": ["The values with spin–orbit coupling rest on a further run, with no atom moved and the spins started along c. All the others leave it out.", "The hull is built from a list of measured and predicted phases of these elements, in the same method. Most of those were relaxed by a learned potential and then loosely by DFT, which in a few left the potential's cell as it was.", "In our tests the cohesive energies of 22 transition metals missed by 0.4 eV per atom on average, and a compound carries its elements' errors in proportion.", "A label such as Se1 counts that element's sites, in the structure's order.", "The formation energy is relative to ferromagnetic bcc Fe, bcc Ta and trigonal Se.", "Our list of phases has no other structure of this formula, so none was compared.", "r²SCAN+rVV10 can give a metal moments that are too large, or that the real one lacks, and can choose the wrong order."], "caution": "Some of these results are doubtful; see the notes after them.", "values": {"formation_energy_eV_per_atom": -0.781, "energy_above_hull_meV_per_atom": 19, "cohesive_energy_eV_per_atom": 5.17, "band_gap_eV": 0.0, "states_at_fermi_level_per_eV_per_atom": 0.09, "unenhanced_sommerfeld_coefficient_mJ_per_K2_per_mol_of_atoms": 0.2, "density_g_per_cm3": 7.59, "volume_Å3_per_atom": 22.23, "magnetic_order": "antiferromagnetic", "kind_of_order_is_decided_in_this_method": true, "net_moment_μB_per_formula_unit": 0.0, "formation_energy_with_spin_orbit_eV_per_atom": -0.778, "band_gap_with_spin_orbit_eV": 0.0, "states_at_fermi_level_with_spin_orbit_per_eV_per_atom": 0.09, "dimensions_of_bonding": 2, "is_polar": false, "nearest_neighbours_Å": {"Fe–Se": 2.36, "Ta–Se": 2.58}, "neighbours": {"Fe": "4 Se (2 at 2.36 and 2 at 2.41 Å) and 4 Ta at 2.84 Å [FeSe₄ tetrahedron, angles 92 to 117°]", "Ta": "6 Se at 2.58 to 2.65 Å and 2 Fe at 2.84 Å [TaSe₆ octahedron, angles 83 to 103°]", "Se1": "2 Fe at 2.41 Å and 2 Ta at 2.61 Å", "Se2": "1 Fe at 2.36 Å and 2 Ta at 2.58 Å", "Se3": "3 Ta (2 at 2.62 and 1 at 2.65 Å)"}, "shortest_distances_of_other_pairs_Å": {"Fe–Fe": 3.46, "Ta–Ta": 3.46}, "lowest_mixture_of_other_formulas": [{"formula": "TaSe2", "space_group": "P6_3/mmc", "share_of_atoms": 0.75, "formation_energy_eV_per_atom": -0.938, "structure_is_from": "the Materials Project"}, {"formula": "FeSe", "space_group": "P4/nmm", "share_of_atoms": 0.25, "formation_energy_eV_per_atom": -0.382, "structure_is_from": "the Materials Project"}], "energy_above_that_mixture_meV_per_atom": 19}, "structure": {"cell": {"a": 3.464, "b": 13.12, "c": 15.652}, "sites": [["Fe", "4c", 0, 0.1971, 0.25], ["Ta", "8f", 0, 0.2789, 0.6078], ["Se", "4c", 0, 0.8245, 0.25], ["Se", "8f", 0, 0.0798, 0.1361], ["Se", "8f", 0, 0.3536, 0.0497]], "relaxed_in": "r²SCAN+rVV10", "before_relaxation": {"source": "a calculated one from the Open Quantum Materials Database", "space_group": "Cmcm", "cell": {"a": 3.392, "b": 13.734, "c": 15.801}, "sites": [["Fe", "4c", 0, 0.2051, 0.25], ["Ta", "8f", 0, 0.2785, 0.6108], ["Se", "4c", 0, 0.8257, 0.25], ["Se", "8f", 0, 0.0853, 0.1407], ["Se", "8f", 0, 0.35, 0.0471]]}}, "notes_on_the_results": {"notes": ["DFT reaches this structure both by itself and after a learned potential has taken the relaxation's first steps. No distortion of lower symmetry was looked for, except any that an order of spins or orbitals brings, so the crystal may be unstable against one.", "The states at the Fermi level are averaged over about 0.1 eV. Its bands overlap so little that this average may be what gives it most of them, so they and the Sommerfeld coefficient are only rough.", "Through its 4 Se, Fe shares edges with 4 Ta, and corners with 2 Fe (Fe–Se–Fe 92°). Through its 6 Se, Ta shares edges with 2 Fe and 4 Ta, and a corner with 1 Ta (Ta–Se–Ta 117°).", "The strongest bonds, judged by their lengths, form layers, and the shortest contact between those is Se–Se at 3.69 Å.", "In its magnetic order, a distortion shifts atoms by up to 0.06 Å, which is averaged out in the structure that is given.", "It has no gap, as the valence and conduction bands overlap, by at least 0.09 eV.", "With spin–orbit coupling it has no gap, as the valence and conduction bands overlap by at least 0.07 eV. Without it there is none, as they overlap by at least 0.09 eV. The two overlaps come from different k-points, so a change in them needn't all be the coupling's.", "Its bands, in r²SCAN+rVV10, touch or overlap only slightly, and that functional can close a real gap."]}, "run_times": {"relaxation_and_ground_state": ["The learned potential PET-OMat, first guess at the structure, which DFT may not use (16 atoms): 15 s on 4 vCPUs (AMD EPYC).", "r²SCAN+rVV10 single point, 2 runs (16 atoms, 40 k-points, spin-polarised): 25 to 28 s each on 4 vCPUs (AMD EPYC).", "r²SCAN+rVV10 single point, 11 runs (light settings): from 11 s (16 atoms, 160 k-points) to 2.0 min (64 atoms, 40 k-points, spin-polarised) on 16 vCPUs (AMD EPYC), summing to 9.2 min.", "r²SCAN+rVV10 relaxation, 10 runs: from 34 s (16 atoms, 225 k-points, spin-polarised, 2 steps) to 8.9 min (64 atoms, 96 k-points, spin-polarised, 6 steps) on 16 vCPUs, summing to 27 min.", "r²SCAN+rVV10 single point with band energies, 3 runs (64 atoms, 96 k-points, spin-polarised): from 5.9 min (bands at 15 k-points) to 12 min (bands at 106 k-points) on 16 vCPUs (AMD EPYC), summing to 26 min.", "r²SCAN+rVV10 single point with density of states (64 atoms, 18 k-points, 144-point k-mesh for the density of states, spin-polarised): 3.8 min on 16 vCPUs (AMD EPYC).", "r²SCAN+rVV10+SOC single point with density of states (64 atoms, 18 k-points, 144-point k-mesh for the density of states): 22 min on 16 vCPUs (AMD EPYC).", "r²SCAN+rVV10+SOC single point with band energies (64 atoms, 18 k-points, bands at 12 k-points): 9.9 min on 16 vCPUs (AMD EPYC).", "Together these used 26 vCPU-hours."]}}